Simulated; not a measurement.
{"formula": "Ta2Sb2S7", "space_group": "Imm2", "property": "Mössbauer parameters", "of": {"nucleus": "121Sb"}, "method": {"name": "r²SCAN+rVV10", "program": "dft", "known_error": "In our tests its isomer shifts missed 16 measured ones by 0.5 mm/s on average, and its quadrupole couplings missed 83 measured ones of various elements, three of them Sb's, by 10% in the median."}, "notes": ["The parameters are for atoms at rest. Velocities are for the γ ray of 37.13 keV. The coupling is eQVzz, for the ground level's tabulated quadrupole moment Q of −543 mb (Stone, IAEA, INDC(NDS)-0833, 2021).", "The isomer shift is against InSb, from the density at the nucleus by a straight line that is fitted to the measured shifts of 16 sites. In our tests that line put InSb itself at +0.47 mm/s, and not at zero. How well it ranks similar crystals hasn't been tested.", "Spin–orbit coupling is left out, which can move the gradients at and beside Ta and Sb. In our tests it moved some heavy elements' by next to nothing, and Bi's in Bi₂Se₃ by over half."], "caution": "The crystal's structure or ground state is in some doubt; see the notes after the results.", "values": {"sites": {"Sb": {"isomer_shift_mm_per_s": -3.88, "quadrupole_coupling_mm_per_s": 9.33, "Vzz_1e21_V_per_m2": -21.3, "asymmetry": 0.45, "Vzz_axis": "at 46° to its shortest bond (to S)"}}}, "structure": {"cell": {"a": 3.467, "b": 13.276, "c": 12.176}, "sites": [["Ta", "2a", 0, 0, 0], ["Ta", "2b", 0, 0.5, 0.2583], ["Sb", "4d", 0, 0.2009, 0.5314], ["S", "2a", 0, 0, 0.6011], ["S", "4d", 0, 0.1147, 0.8477], ["S", "4d", 0, 0.3072, 0.1767], ["S", "4d", 0, 0.3909, 0.5844]], "relaxed_in": "r²SCAN+rVV10", "starting_structure": "a calculated one from the Alexandria database"}, "ground_state": {"method": "r²SCAN+rVV10", "program": "dft", "energy_above_hull_meV_per_atom": 108, "magnetic_order": "none"}, "notes_on_the_results": {"notes": ["By Löwdin's projections, Sb's valence shell holds 1.81 s and 2.53 p electrons, of which the p orbital along the axis of Vzz holds 0.98 electrons, and the two across it 0.78 each on average. These counts move charge from anions to cations, so they compare only between sites with like neighbours, and to about 0.03 electron. In our tests such counts followed large changes of a gradient, but not always those of about 10%. In a few test crystals an s electron was worth about −19 mm/s of shift, and a p electron +1.", "The remaining notes are on the crystal's structure and ground state.", "In r²SCAN+rVV10, a gap as narrow as this crystal's is often half the real one, or less."]}, "run_times": {"this_property": ["r²SCAN+rVV10 single point with electric field gradients (11 atoms, 135 k-points): 31 s on 4 vCPUs (AMD EPYC).", "r²SCAN+rVV10 single point (11 atoms, 135 k-points): 39 s on 4 vCPUs (AMD EPYC).", "Together these used 4.7 vCPU-minutes."]}}